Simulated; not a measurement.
{"formula": "Mg2Ni2Zn", "space_group": "Immm", "property": "electric field gradients and quadrupole couplings", "method": {"name": "r²SCAN", "program": "our DFT code", "known_error": "In our tests on 74 crystals, 83 quadrupole couplings of various elements lay typically 10% from the measured ones, and within 25% four times in five, though small ones can be far off."}, "notes": ["The gradients are for atoms at rest. Vzz is the tensor's principal value of largest size. A coupling is the size of eQVzz/h, for the isotope's tabulated quadrupole moment Q (Stone, IAEA, INDC(NDS)-0833, 2021).", "The gradient at Ni is less sure than the known error says. In our repeats of gradients over 0.3 × 10²¹ V/m² that passed our other checks, our DFT code's and VASP's sizes differed by over a quarter at 17 of 48 sites of Ni and 12 of 44 of Ir, against 4% of all others."], "caution": "Some of these results are doubtful; see the notes after them.", "values": {"sites": {"Mg": {"Vzz_1e21_V_per_m2": -1.29, "asymmetry": 0.65, "isotope": "25Mg", "quadrupole_coupling_size_MHz": 6.19, "highest_NQR_line_MHz": 1.73}, "Ni": {"Vzz_1e21_V_per_m2": -4.09, "asymmetry": 0.03, "isotope": "61Ni", "quadrupole_coupling_size_MHz": 16.0, "highest_NQR_line_MHz": 8.02}, "Zn": {"Vzz_1e21_V_per_m2": 8.01, "asymmetry": 0.88, "Vzz_axis": "along c", "isotope": "67Zn", "quadrupole_coupling_size_MHz": 23.6, "highest_NQR_line_MHz": 6.38}}}, "structure": {"cell": {"a": 3.851, "b": 5.132, "c": 7.52}, "sites": [["Mg", "4i", 0, 0, 0.2997], ["Ni", "4g", 0, 0.272, 0], ["Zn", "2b", 0, 0.5, 0.5]], "relaxed_in": "r²SCAN", "starting_structure": "a calculated one from the Alexandria database"}, "ground_state": {"method": "r²SCAN", "program": "our DFT code", "energy_above_hull_meV_per_atom": 54, "magnetic_order": "none"}, "notes_on_the_results": {"notes": ["At Mg and Ni, a coarser mesh of k-points may change the gradient by up to a quarter, or by 0.04 × 10²¹ V/m² where it is small.", "Where the asymmetry is near 1, Vzz's sign and axis say little."]}, "run_times": {"this_property": ["Our DFT code, r²SCAN single point with electric field gradients (5 atoms, 5,616 k-points): 15 s on 16 vCPUs (AMD EPYC).", "Our DFT code, r²SCAN single point with electric field gradients (5 atoms, 3,200 k-points): 34 s on 4 vCPUs (AMD EPYC).", "Together these used 6.3 vCPU-minutes."]}}